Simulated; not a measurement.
{"formula": "Mg3ZnO4", "space_group": "P4/mmm", "property": "point defect", "of": {"defect": "interstitial Zn"}, "method": {"name": "r²SCAN supercell at one k-point, searched from several starting structures in PBEsol, relaxed in VASP, given its energies by single points in our DFT code, corrected for its size, and set against HSE06's band edges", "program": "VASP 6.6.1 for the supercells' structures, with our DFT code for their energies, our DFT code for the band edges and the permittivity, and pydefect 0.10.1 for the correction", "known_error": "This sort of defect wasn't checked systematically, but donors' levels deeper than 0.1 eV were 0.4 eV from measured ones on average, and anion vacancies' 0.6 eV; formation energies were 0.5 eV off for Schottky and Frenkel pairs, nearly all in halides, and a like calculation of neutral oxygen vacancies was 0.8 eV off. All those tests but the oxygen vacancies' had VASP's energies for the supercells, and not our DFT code's. The cells weren't relaxed again in our DFT code, which would usually change the energies only slightly. A capture's relaxation and emission peak are more sensitive to that."}, "notes": ["Charges from +2 to 0 were calculated, in a supercell of 96 atoms whose images lie 10.3 Å apart. There, at one mean-value k-point, away from Γ, VASP relaxed six defect structures with PBEsol, and then, with r²SCAN, the best at each charge that the defect held. A relaxation stops, often at its first step in the second functional, once it is predicted to gain under 4 meV more in the first or 8 meV in the second, and that gain is counted. One that runs out of steps may have up to 50 meV left. The size correction (after Kumagai and Oba) uses a static permittivity of 11.9 to 12.4 by axis.", "O₂ is taken as no richer than at 1000 K and 1 bar, and all else is at 0 K.", "The remaining notes are on the crystal's structure and ground state.", "The gap in r²SCAN is typically 20 to 30% too narrow, by our tests."], "caution": "Some of these results are doubtful; see the notes after them.", "structure": {"cell": {"a": 2.987, "c": 8.439}, "sites": [["Mg", "1a", 0, 0, 0], ["Mg", "2h", 0.5, 0.5, 0.2505], ["Zn", "1b", 0, 0, 0.5], ["O", "1c", 0.5, 0.5, 0], ["O", "1d", 0.5, 0.5, 0.5], ["O", "2g", 0, 0, 0.2476]], "relaxed_in": "r²SCAN", "starting_structure": "a calculated one from the Alexandria database"}, "values": {"host_band_gap_eV": 4.52, "stable_charges": [2, 1, 0], "further_charges_may_be_stable": true, "transition_levels": [{"charges": "+2/+1", "above_valence_band_eV": 3.78, "below_conduction_band_eV": 0.74}, {"charges": "+1/0", "above_valence_band_eV": 4.03, "below_conduction_band_eV": 0.49}], "formation_energy_with_fermi_level_at_valence_band_top_eV": {"+2": 0.67, "+1": 4.45, "0": 8.48}, "formation_energy_with_fermi_level_in_mid_gap_eV": 5.19, "growth_for_these_energies": {"favours_the_defect": "most", "chemical_potentials_from_elements_at_0_K_eV": {"Zn": 0.0}, "in_equilibrium_with": ["the phases into which the crystal would decompose, in its place", "elemental Zn"]}, "opposite_growth": {"chemical_potentials_from_elements_at_0_K_eV": {"Zn": -2.17}, "in_equilibrium_with": ["the phases into which the crystal would decompose, in its place", "O₂ gas at 1000 K and 1 bar", "solid ZnO from the Materials Project"], "adds_to_formation_energy_eV": 2.17}, "unpaired_electrons": {"+2": 0, "+1": 1, "0": 0}, "capture_of_a_carrier": {"charge_before": 1, "captures": "hole", "zero_phonon_line_eV": 3.78, "relaxation_energy_eV": 0.85, "mean_phonon_energy_meV": 74, "huang_rhys_factor": 11.5, "classical_barrier_to_nonradiative_capture_eV": 2.53, "emission_peak_if_radiative_eV": 2.93, "emission_width_at_300_K_eV": 0.62}}, "ground_state": {"method": "r²SCAN", "program": "our DFT code", "energy_above_hull_meV_per_atom": 24, "magnetic_order": "none"}, "notes_on_the_results": {"notes": ["Aligned by the mean electrostatic potential, HSE06's valence-band top lies 1.00 eV below r²SCAN's, and its conduction-band bottom 0.18 eV above r²SCAN's, whose gap is 3.35 eV with the supercell's settings. Unless it is said below, a deep level stays put while those edges move, so its depth changes by that edge's shift.", "The formation energies and levels are from single points in our DFT code with r²SCAN, at the same k-point, on the structures that VASP relaxed: the perfect cell's and the defect's at charges of +2, +1 and 0. The elements' energies are our DFT code's too, as the chemical potentials are. The structures, the spins, the orbitals that decide which states count and the relaxation that follows a capture are VASP's. So are r²SCAN's own gap and band edges above, and the energy by which the perfect crystal traps a carrier, which therefore compares only roughly with the energies here.", "At a charge of +2, it has 4 O at 1.84 to 1.99 Å. At a charge of +1, with one unpaired electron and 59% of the atoms' spin on three Zn and two O, it has 4 O at 1.92 to 2.03 Å, 2 Zn at 2.23 Å and 2 Mg at 2.33 Å. At a charge of 0, it has 4 O at 2.01 to 2.06 Å, 2 Zn at 2.19 Å and 2 Mg at 2.32 Å.", "These energies put the crystal 24 meV per atom above its competing phases of other formulas, which is within the functional's error, so it is taken as level with them, which narrows the chemical potentials' range or fixes them.", "At a charge of +1 the defect can capture a hole from the valence-band top, which frees 3.78 eV. The atoms then move, by 1.2 amu^½ Å in mass-weighted distance, and give 0.85 eV to phonons, so the emission peaks at 2.93 eV. Of that relaxation, 0.40 eV is the correction for the cell's size, mostly for the ions' polarisation beyond it. The motion and its forces are only those within the cell. By the forces that set off that motion, the phonons' mean energy is 74 meV, and so the Huang–Rhys factor is 12. That makes the band 0.59 eV wide at half its height in the cold, and 0.62 eV at 300 K. The two states' parabolas cross 2.5 eV up, which is the classical barrier to capture without light. Any error in HSE06's gap passes into these energies. Stiff modes rule the phonons' mean energy, so the Huang–Rhys factor is a lower bound. The hole is taken from its band's edge, though by this method it first traps itself in this crystal, by perhaps 0.16 eV, which would lower the zero-phonon line by as much. In our tests in GaN, this method's emission peaks were 0.15 to 0.9 eV too low.", "No run was made at a negative charge, since the search stops where PBEsol shows no level of the defect's own for more electrons, so such a state isn't ruled out.", "Each charge's spin was chosen at a k-point that splits degenerate levels, and in PBEsol unless another came close there, so a higher one may be the true one. Only its likeliest places were calculated, so a lower one may have been missed. Only the nearest neighbours are listed, so longer bonds may be left out. HSE06 often makes so wide a gap too narrow, by a few tenths of an eV or, in the widest, by over 2 eV, so levels may lie further from one edge or both than is given, and one just inside the true gap may be missed. The edges' error also passes into the formation energies of charged states, and of those with a shallow or localised carrier.", "Another form of this crystal is 2 meV per atom lower, so this one may be unstable to a distortion that this supercell can't hold."]}, "run_times": {"this_property": ["Our DFT code, r²SCAN single point, 5 runs: from 5 s (8 atoms, 128 k-points) to 77 s (96 atoms, 1 k-point) on 4 vCPUs, summing to 3.0 min.", "Our DFT code, HSE06 single point with band energies (8 atoms, 147 k-points, bands at 3 k-points): 23 s on 16 vCPUs (AMD EPYC).", "Our DFT code, r²SCAN single point with band energies (8 atoms, 288 k-points, bands at 4 k-points): 7 s on 4 vCPUs (AMD EPYC).", "Our DFT code, r²SCAN DFPT Γ-point phonons, permittivity and Born charges with their ground state (8 atoms, 128 k-points, further k-points of its own for the field's response): 21 s on 4 vCPUs (AMD EPYC).", "pydefect, finite-size charge corrections, 8 runs: 2 to 3 s each on 4 vCPUs (AMD EPYC), summing to 17 s.", "Its runs, timed or not, include those on the perfect crystal, and any on an element, but not those behind its hull of competing phases."]}}